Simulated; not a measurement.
{"formula": "Sr4RhSn", "space_group": "C2/c", "property": "Bader charges", "method": {"name": "r²SCAN, with Bader's analysis of the density", "program": "our DFT code", "known_error": "In our tests on over 100 crystals, our DFT code's and VASP's mean charges of an element differed by 0.01 e in the median, and by about 0.3 e at most, in perchlorates, where our DFT code's match a calculation with all the electrons."}, "notes": ["A Bader charge is not an oxidation state: in a salt it's usually smaller, and in an alloy it also counts how the atoms share the space.", "Our own script averages the atoms' charges, and gives any maximum of the density on a bond between two like atoms of a non-metal or metalloid to those atoms.", "Electrons between the atoms, as in an electride, count as an atom's unless the density has a maximum there.", "The values leave out spin–orbit coupling."], "caution": "The crystal's structure or ground state is in some doubt; see the notes after the results.", "values": {"mean_charges_e": {"Sr": 1.14, "Rh": -2.08, "Sn": -2.48}, "mean_basin_volumes_Å3": {"Sr": 26.7, "Rh": 42.2, "Sn": 67.9}}, "structure": {"cell": {"a": 9.889, "b": 14.674, "c": 6.856, "beta": 119.39}, "sites": [["Sr", "8f", 0.116, 0.1694, 0.0786], ["Sr", "8f", 0.2139, 0.4385, 0.302], ["Rh", "4e", 0, 0.0013, 0.25], ["Sn", "4e", 0, 0.6353, 0.25]], "relaxed_in": "r²SCAN", "starting_structure": "a calculated one from the Alexandria database"}, "ground_state": {"method": "r²SCAN", "program": "our DFT code", "energy_above_hull_meV_per_atom": 54, "magnetic_order": "ferromagnetic", "kind_of_order_is_decided_in_this_method": false}, "notes_on_the_results": {"notes": ["The remaining notes are on the crystal's structure and ground state.", "The magnetic order is undecided, since a rougher run with opposed spins, which are slight within the atomic spheres, ended near or below parallel spins and wasn't followed up. DFT often gives a metal weak moments that the real one lacks, so this one's may not be real."]}, "run_times": {"this_property": ["Our DFT code, r²SCAN single point with Bader charges (12 atoms, 224 k-points, spin-polarised): 8.6 min on 16 vCPUs (AMD EPYC)."]}}